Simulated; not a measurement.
{"formula": "Ta2RhIrGe2", "space_group": "Pm", "property": "spin–orbit splittings at the band edges", "method": {"name": "r²SCAN with spin–orbit coupling", "program": "dft", "known_error": "In our tests on 11 semiconductors with no atom heavier than tellurium, r²SCAN's split-off energies were typically 5% under the measured ones (in Carrier and Wei, arXiv:cond-mat/0403409), while its gaps are usually too narrow, and its spin splittings have had only one test against measurement (Sakano et al., arXiv:1205.3005)."}, "notes": ["The bands, and so the gap, were made self-consistent with spin–orbit coupling, with no atom moved.", "Coordinates of k are in the reciprocal axes of the conventional cell.", "The remaining notes are on the crystal's structure and ground state.", "In an intermetallic compound, boride, carbide or silicide of a transition metal, the gap in r²SCAN can be too wide as well as too narrow."], "structure": {"cell": {"a": 7.299, "b": 4.214, "c": 13.975, "beta": 100.02}, "sites": [["Ta", "1a", 0, 0, 0], ["Ta", "1a", 0.2488, 0, 0.7499], ["Ta", "1a", 0.4988, 0, 0.5003], ["Ta", "1a", 0.7496, 0, 0.2487], ["Ta", "1b", 0.0012, 0.5, 0.5005], ["Ta", "1b", 0.2493, 0.5, 0.2486], ["Ta", "1b", 0.5, 0.5, 0.0006], ["Ta", "1b", 0.7513, 0.5, 0.7507], ["Rh", "1a", 0.1871, 0, 0.5628], ["Rh", "1a", 0.6875, 0, 0.0616], ["Rh", "1a", 0.9376, 0, 0.8131], ["Rh", "1b", 0.1867, 0.5, 0.0616], ["Ir", "1a", 0.4373, 0, 0.3122], ["Ir", "1b", 0.4376, 0.5, 0.8129], ["Ir", "1b", 0.6879, 0.5, 0.5627], ["Ir", "1b", 0.9373, 0.5, 0.3124], ["Ge", "1a", 0.1252, 0, 0.3758], ["Ge", "1a", 0.3742, 0, 0.1232], ["Ge", "1a", 0.6269, 0, 0.8757], ["Ge", "1a", 0.8771, 0, 0.6262], ["Ge", "1b", 0.1231, 0.5, 0.8753], ["Ge", "1b", 0.3729, 0.5, 0.6247], ["Ge", "1b", 0.6247, 0.5, 0.3749], ["Ge", "1b", 0.8743, 0.5, 0.1233]], "relaxed_in": "r²SCAN", "starting_structure": "a calculated one from the Open Quantum Materials Database"}, "values": {"r²SCAN_gap_without_the_coupling_eV": 1.19, "r²SCAN_gap_with_the_coupling_eV": 1.16, "valence_top_at": "Γ", "conduction_bottom_at": "zone-boundary point k = (0.5, 0.5, −0.5)", "valence_spin_splitting_meV": 0, "valence_spin_splitting_coefficient_α_eV_Å": 0.07, "conduction_spin_splitting_meV": 0, "conduction_spin_splitting_coefficient_α_eV_Å": 0.07}, "ground_state": {"method": "r²SCAN", "program": "dft", "energy_above_hull_meV_per_atom": 0, "magnetic_order": "none"}, "notes_on_the_results": {"notes": ["Without the coupling, neither edge is a threefold level that lies clear of the other bands, so no split-off energy is given.", "Spins at the valence edge: the band's two branches lie within 1 meV of each other. Near Γ they part by 2αk, with a linear coefficient α of 0.07 eV Å across [2 0 1] and next to nothing along it. The spins turn the opposite way to k as k goes round the point, in Dresselhaus's pattern. Their component along any one axis makes up at most 50% of their squared length, with each direction of k weighted by its splitting squared. Rashba's pattern makes up 4% of the spins' squared length, with the same weights.", "Spins at the conduction edge: the band's two branches lie within 1 meV of each other. Near the zone-boundary point k = (0.5, 0.5, −0.5) they part by 2αk, with a linear coefficient α of 0.07 eV Å roughly across [3 0 1] and next to nothing along it. The two branches carry next to no spin. What they have is about 5% of a full spin, and its share on one axis, 96%, doesn't count."]}, "run_times": {"this_property": ["r²SCAN+SOC single point with band energies (24 atoms, 24 k-points, with a search for the band edges over many further k-points): 3.9 min on 16 vCPUs (AMD EPYC)."]}}